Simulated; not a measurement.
{"formula": "La2PtSe", "space_group": "R-3m", "property": "plasma frequency and Fermi velocity", "method": {"name": "r²SCAN+rVV10", "program": "The DFT code and BoltzTraP2 26.3.1", "known_error": "In our tests on 28 metals, its plasma frequencies missed the measured ones by 13% in the median and were mostly too high, most of all in the magnets Fe and FeSn, at 1.7 and 2.6 times the measured."}, "notes": ["BoltzTraP2 interpolated the bands from 1513 irreducible k-points. The sums over the Fermi surface are at 300 K, without spin–orbit coupling. The plasma frequency is Drude's, unscreened. All electrons are taken to have one mean free path λ, which isn't calculated. Correlations that make electrons heavier are left out."], "values": {"plasma_frequency_eV": 2.47, "rms_fermi_velocity_1e5_m_per_s": 4.03, "resistivity_times_mean_free_path_1e-16_ohm_m2": 34.1, "lowest_plasma_frequency_eV": 1.64, "highest_plasma_frequency_eV": 2.79, "resistivity_times_mean_free_path_along_best_axis_1e-16_ohm_m2": 27.1, "resistivity_times_mean_free_path_along_worst_axis_1e-16_ohm_m2": 70.8}, "structure": {"cell": {"a": 4.189, "c": 22.268}, "sites": [["La", "6c", 0, 0, 0.2566], ["Pt", "3a", 0, 0, 0], ["Se", "3b", 0, 0, 0.5]], "relaxed_in": "r²SCAN+rVV10", "starting_structure": "a calculated one from the Alexandria database"}, "ground_state": {"method": "r²SCAN+rVV10", "program": "dft", "energy_above_hull_meV_per_atom": 59, "magnetic_order": "none"}, "notes_on_the_results": {"notes": ["The plasma frequency is 2.79 eV in the ab plane and 1.64 along c, with a root mean square of 2.47. On their own k-mesh, these sums have 0.41 states per eV and atom at the Fermi level.", "The resistivity times λ is 27.1 × 10⁻¹⁶ Ω m² in the ab plane and 70.8 along c, with a harmonic mean of 34.1.", "The remaining notes are on the crystal's structure and ground state.", "Spin–orbit coupling takes the ground state's density of states at the Fermi level from 0.47 to 0.33 per eV per atom."]}, "run_times": {"this_property": ["r²SCAN+rVV10 single point with band energies, 2 runs (4 atoms, 400 k-points): 11 s (bands at 88 k-points) and 15 s (bands at 213 k-points) on 4 vCPUs (AMD EPYC).", "r²SCAN+rVV10 single point with band energies, 5 runs (4 atoms, 400 k-points): from 7 s (bands at 320 k-points) to 11 s (bands at 1,513 k-points) on 16 vCPUs (AMD EPYC), summing to 43 s.", "BoltzTraP2, band interpolation and Boltzmann transport, 4 runs (4 atoms, 3 bands): from 3 s (88 irreducible k-points) to 17 s (1,513 irreducible k-points) on 4 vCPUs (AMD EPYC), summing to 29 s.", "Together these used 15 vCPU-minutes."]}}